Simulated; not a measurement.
{"formula": "C8H12N2NiO4S2", "space_group": "P2_1", "property": "Bader charges", "method": {"name": "r²SCAN+rVV10, with Bader's analysis of the density", "program": "our DFT code", "known_error": "In our tests on over 100 crystals, our DFT code's and VASP's mean charges of an element differed by 0.01 e in the median, and by about 0.3 e at most, in perchlorates, where our DFT code's match a calculation with all the electrons."}, "notes": ["Sites are numbered by element in the order of the structure's list, and are given only where an element's atoms differ by 0.05 e or more.", "A Bader charge is not an oxidation state: in a salt it's usually smaller, and in an alloy it also counts how the atoms share the space.", "Our own script averages the atoms' charges, and gives any maximum of the density on a bond between two like atoms of a non-metal or metalloid to those atoms.", "The remaining notes are on the crystal's structure and ground state.", "Without a U, the gap in r²SCAN+rVV10 of a compound with moments on an open d shell can be several times too narrow.", "r²SCAN+rVV10 can choose the wrong magnetic order, or give one to a crystal that really has none."], "caution": "The crystal's structure or ground state is in some doubt; see the notes after the results.", "values": {"mean_charges_e": {"N": -1.09, "H": 0.13, "Ni": 1.31, "C": 0.56, "O": -1.26, "S": -0.06}, "charges_of_unlike_sites_e": {"H1": 0.06, "H2": 0.45, "H3": 0.09, "H4": 0.41, "H5": 0.06, "H6": 0.05, "H7": 0.09, "H8": 0.07, "H9": 0.07, "H10": 0.07, "H11": 0.06, "H12": 0.1, "C1": -0.1, "C2": 1.75, "C3": 0.33, "C4": 0.25, "C5": 0.26, "C6": 1.75, "C7": -0.1, "C8": 0.33}, "mean_basin_volumes_Å3": {"N": 9.8, "H": 6.0, "Ni": 9.0, "C": 7.2, "O": 16.0, "S": 26.4}}, "structure": {"cell": {"a": 5.864, "b": 9.956, "c": 9.74, "beta": 88.83}, "sites": [["N", "2a", 0.0302, 0, 0.1229], ["N", "2a", 0.2623, 0.0797, 0.7302], ["H", "2a", 0.1428, 0.2228, 0.3114], ["H", "2a", 0.0778, 0.4213, 0.8925], ["H", "2a", 0.1344, 0.27, 0.6752], ["H", "2a", 0.1553, 0.0394, 0.6603], ["H", "2a", 0.1311, 0.6981, 0.6133], ["H", "2a", 0.2053, 0.5725, 0.3912], ["H", "2a", 0.237, 0.8489, 0.2062], ["H", "2a", 0.2761, 0.5942, 0.8146], ["H", "2a", 0.362, 0.2702, 0.7938], ["H", "2a", 0.3637, 0.0119, 0.1972], ["H", "2a", 0.4185, 0.5072, 0.5005], ["H", "2a", 0.4576, 0.906, 0.7061], ["Ni", "2a", 0.1434, 0.038, 0.9271], ["C", "2a", 0.0012, 0.6532, 0.6802], ["C", "2a", 0.0703, 0.7404, 0.9161], ["C", "2a", 0.0948, 0.6182, 0.8223], ["C", "2a", 0.2062, 0.9562, 0.2172], ["C", "2a", 0.2936, 0.2219, 0.7028], ["C", "2a", 0.3863, 0.5322, 0.1481], ["C", "2a", 0.3874, 0.5688, 0.4103], ["C", "2a", 0.4856, 0.014, 0.7165], ["O", "2a", 0.064, 0.2339, 0.981], ["O", "2a", 0.1861, 0.8401, 0.8787], ["O", "2a", 0.1743, 0.5209, 0.1575], ["O", "2a", 0.4951, 0.0524, 0.9594], ["S", "2a", 0.0985, 0.9958, 0.3896], ["S", "2a", 0.4989, 0.7367, 0.4412]], "relaxed_in": "r²SCAN+rVV10", "starting_structure": "a measured one from the Crystallography Open Database"}, "ground_state": {"method": "r²SCAN+rVV10", "program": "our DFT code", "energy_above_hull_meV_per_atom": 196, "magnetic_order": "ferromagnetic", "kind_of_order_is_decided_in_this_method": false}, "notes_on_the_results": {"notes": ["The basins leave out 3% of the cell, where the density is under 0.001 electrons per bohr³.", "The remaining notes are on the crystal's structure and ground state.", "Its volume ends 6% smaller than in the measured structure from which it began. The calculation leaves out thermal and zero-point expansion.", "The magnetic order is undecided, since the lowest states are too close to rank with confidence.", "The gap depends on the order: in r²SCAN+rVV10 and on the same k-points, another state, with opposed spins and no net moment, has a gap that is 0.07 eV wider."]}, "run_times": {"this_property": ["Our DFT code, r²SCAN+rVV10 single point with Bader charges (58 atoms, 72 k-points, spin-polarised): 3.1 min on 16 vCPUs (AMD EPYC)."]}}